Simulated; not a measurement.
{"formula": "Ti2Cu2AuZn2", "space_group": "R-3m", "property": "plasma frequency and Fermi velocity", "method": {"name": "r²SCAN", "program": "The DFT code and BoltzTraP2 26.3.1", "known_error": "In our tests on 28 metals, its plasma frequencies missed the measured ones by 13% in the median and were mostly too high, most of all in the magnets Fe and FeSn, at 1.7 and 2.6 times the measured."}, "notes": ["BoltzTraP2 interpolated the bands from 845 irreducible k-points. The sums over the Fermi surface are at 300 K, without spin–orbit coupling, averaged over magnetic domains. The plasma frequency is Drude's, unscreened. All electrons are taken to have one mean free path λ, which isn't calculated. Correlations that make electrons heavier are left out.", "These are the figures of the magnetic order that is given, and can change much with that order.", "The remaining notes are on the crystal's structure and ground state.", "r²SCAN can give a metal moments that are too large, or that the real one lacks, and can choose the wrong order."], "caution": "The crystal's structure or ground state is in some doubt; see the notes after the results.", "structure": {"cell": {"a": 4.3, "c": 18.699}, "sites": [["Ti", "6c", 0, 0, 0.4332], ["Cu", "6c", 0, 0, 0.1536], ["Au", "3a", 0, 0, 0], ["Zn", "6c", 0, 0, 0.286]], "relaxed_in": "r²SCAN", "starting_structure": "a calculated one from the Alexandria database"}, "values": {"plasma_frequency_eV": 2.54, "rms_fermi_velocity_1e5_m_per_s": 3.32, "resistivity_times_mean_free_path_1e-16_ohm_m2": 27.4, "lowest_plasma_frequency_eV": 2.33, "highest_plasma_frequency_eV": 2.64, "resistivity_times_mean_free_path_along_best_axis_1e-16_ohm_m2": 25.4, "resistivity_times_mean_free_path_along_worst_axis_1e-16_ohm_m2": 32.3}, "ground_state": {"method": "r²SCAN", "program": "dft", "energy_above_hull_meV_per_atom": 84, "magnetic_order": "antiferromagnetic"}, "notes_on_the_results": {"notes": ["The plasma frequency is 2.64 eV in the ab plane and 2.33 along c, with a root mean square of 2.54. On their own k-mesh, these sums have 0.32 states per eV and atom at the Fermi level.", "The resistivity times λ is 25.4 × 10⁻¹⁶ Ω m² in the ab plane and 32.3 along c, with a harmonic mean of 27.4.", "The remaining notes are on the crystal's structure and ground state.", "In its magnetic order, a distortion strains the crystal by up to 0.3%, which is averaged out in the structure that is given."]}, "run_times": {"this_property": ["r²SCAN single point with band energies, 6 runs (14 atoms, 800 k-points, spin-polarised): from 60 s (bands at 423 k-points) to 3.4 min (bands at 300 k-points) on 16 vCPUs, summing to 13 min.", "BoltzTraP2, band interpolation and Boltzmann transport, 3 runs (14 atoms, 12 bands): from 4 s (121 irreducible k-points) to 8 s (845 irreducible k-points) on 4 vCPUs (Intel Xeon), summing to 17 s.", "Together these used 3.4 vCPU-hours."]}}